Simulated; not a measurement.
{"material": "amorphous SiO₂/largely crystalline HfO₂ with an oxide layer of 50% Tc and 50% Yb", "family": "dipole layers between amorphous silica and largely crystalline hafnia", "design": {"dopant": "Tc", "codopant": "Yb", "share": 50}, "added_cations_1e14_per_cm2": {"Tc": 3.63, "Yb": 3.63}, "method": "Learned potentials made this structure. NEP89 quenched the two films, and PET-MAD relaxed them, and then, with every mass set to 25 u, melted the middle of the stack at 5000 K, held it at 3200 K for 4.5 ps, cooled it to 1400 K in 9 ps and then to 100 K, and relaxed it. r²SCAN in VASP at 420 eV (PAW, Γ point, dipole correction) then relaxed it for up to 12 steps, towards 0.12 eV/Å. Atoms tagged 0 stayed where the potentials put them, and those tagged 2 moved as one body. A threshold shift is the vacuum step of a blank, which is the same stack with a layer of HfO₂, less this stack's. The learned potential is poor for open 4f shells, so it melted Lu in place of Yb, and only the DFT relaxation tells the two apart. There Yb is trivalent, with its 4f electrons held in the core, so their levels are left out of the gap. In trials with Tc alone, no chain of bonds joined the silica to the hafnia in 8 of 11 cells. The shift of such a cell is that of two separate faces with the oxide between them, and not of a bonded gate stack. Our DFT code has no PAW file of Eu, Gd or Yb with 4f in the core, so VASP calculated these cells. The undoped ones are our DFT code's.", "check_against_measurements": "This method missed its check: for six elements, differences between mean shifts were 0.32 V off, where 0.25 was allowed and predicting no change gives 0.44. That supports a large change's direction, and not its size. The other quantities are unchecked. No measured shift was compared for Tc. No measured shift was compared for Yb.", "limits": "There is no silicon channel, gate metal or fixed charge, and the layer was put at the interface by hand. The potentials have no explicit long-range electrostatics. PET-MAD's energies favour large dipoles more than r²SCAN's do, so it probably exaggerates differences between layers. The slab's free faces can set its gap. The melt's height is fixed by an assumed volume for each oxide, which the added thickness mostly repeats.", "note": "This is one small glass. Its step scatters from glass to glass by 0.6 to 1.2 V, depending on the layer, so only the mean of many is a prediction. A state's shares are of its weight inside VASP's PAW spheres, and another division would give other shares.", "zero_of_the_shifts": "The blank only adds HfO₂ to HfO₂, which should shift nothing, yet its vacuum step lies 0.26 ± 0.05 V from that of the stack with no layer, for an unknown cause. So the zero of these shifts is unsure by about that much, and those from the blank were mostly more negative than the measured ones.", "r2SCAN": {"vacuum_step_hafnia_less_silica_eV": -1.826, "slab_gap_eV": 0.871, "highest_filled_state_shares": {"O": 0.95, "Si": 0.0, "Hf": 0.0, "Tc": 0.0, "Yb": 0.05}, "lowest_empty_state_shares": {"O": 0.35, "Si": 0.0, "Hf": 0.04, "Tc": 0.6, "Yb": 0.0}, "threshold_shift_V": 1.078, "largest_force_left_eV_per_angstrom": 0.149, "dopants": {"Tc": {"effective_coordination_number": 3.97, "oxygen_bond_angstrom": 1.724, "share_of_its_oxygens_on_Si": 0.06, "share_of_its_oxygens_on_Hf": 0.38}, "Yb": {"effective_coordination_number": 5.14, "oxygen_bond_angstrom": 2.187, "share_of_its_oxygens_on_Si": 0.65, "share_of_its_oxygens_on_Hf": 0.2}}, "Si_O_Si_bridges": 43, "oxygens_on_one_Si": 10, "O_O_bonds": 0}, "structure_from_the_learned_potentials": {"cell_angstrom": [10.5, 10.5, 31.0], "elements": "O Si Si O Si Si O O O O O O O O Si Si O Si O O Si O Si O O O O O O O O O Si Si Si Si O Si O O O O O O O O O Si Si Si O O Si O Si Si Si O O Si O Si O O O O O O O O Si O O O O Hf O Hf Hf O O Hf O O Hf O O O O O O O O O Hf O O O O Hf Hf O Hf Hf Hf O O Hf O Hf O O Hf Hf Hf O Hf O Hf Hf O Hf O O O O O O O O O O O O Hf O O Hf O O Hf Hf O O Tc Yb Yb O O Tc O O O O O O Yb O O O O Tc Yb O O O O Tc O O O O", "tags": "0011110101001001111010101000011110000011100111111000010001011110000010012121122121112112222211121212122112222122222112121111111221211112222112121111111111111111111111111111", "positions_angstrom": [[3.792, 8.636, 7.843], [7.759, 6.128, 6.11], [9.887, 1.189, 9.678], [5.606, 9.857, 15.671], [0.091, 8.672, 9.17], [8.846, 8.812, 15.097], [2.529, 9.743, 5.914], [3.643, 5.054, 9.992], [0.84, 8.974, 7.717], [9.56, 7.438, 8.979], [9.82, 1.981, 8.246], [0.315, 0.647, 6.226], [0.857, 8.348, 10.533], [5.934, 2.507, 5.82], [5.158, 8.145, 8.584], [5.954, 9.41, 11.11], [6.263, 0.074, 10.078], [3.23, 0.96, 9.201], [8.714, 2.883, 15.02], [5.305, 6.587, 8.202], [1.975, 2.13, 11.378], [7.894, 6.068, 7.721], [2.38, 4.925, 11.078], [7.062, 10.428, 5.774], [6.497, 2.64, 10.329], [6.581, 5.103, 5.662], [7.075, 1.338, 7.972], [5.059, 8.904, 5.537], [7.426, 7.683, 5.701], [0.789, 4.867, 10.598], [1.904, 7.143, 14.342], [5.26, 8.245, 10.202], [9.721, 4.781, 11.303], [0.003, 4.905, 6.249], [1.467, 10.311, 6.999], [2.9, 5.617, 6.043], [6.392, 8.9, 7.842], [5.436, 4.038, 6.127], [4.789, 10.068, 12.182], [2.577, 6.22, 12.09], [8.581, 1.31, 10.578], [0.161, 3.307, 6.096], [8.515, 2.015, 5.923], [9.815, 5.88, 12.435], [10.095, 1.108, 16.656], [0.554, 1.775, 10.686], [2.989, 2.233, 10.134], [7.72, 2.345, 11.462], [6.118, 1.446, 9.256], [7.073, 1.446, 6.353], [10.377, 5.223, 7.848], [4.625, 1.343, 8.551], [3.629, 8.592, 6.207], [8.767, 5.109, 10.024], [6.535, 8.962, 6.203], [9.963, 1.967, 6.626], [4.356, 5.309, 8.467], [2.302, 3.576, 12.039], [9.2, 5.596, 5.528], [3.189, 10.053, 11.799], [2.428, 0.878, 12.344], [3.114, 7.262, 13.281], [9.897, 10.122, 9.38], [1.372, 5.433, 5.575], [4.016, 4.548, 5.456], [2.956, 5.472, 7.668], [5.168, 4.098, 7.742], [2.117, 0.875, 8.072], [8.856, 3.489, 11.854], [3.246, 7.139, 5.635], [9.157, 5.873, 8.701], [7.073, 9.088, 12.176], [4.266, 7.434, 25.544], [1.129, 7.408, 17.976], [0.769, 10.248, 25.499], [5.927, 0.021, 21.474], [5.803, 6.88, 20.245], [0.768, 3.629, 24.009], [4.269, 8.88, 24.022], [8.569, 6.276, 18.853], [6.02, 5.044, 23.528], [2.441, 4.998, 21.323], [1.878, 1.478, 18.815], [5.737, 9.53, 19.741], [4.268, 3.628, 24.011], [1.216, 4.949, 16.097], [7.461, 0.915, 17.904], [6.02, 10.294, 23.538], [0.767, 4.994, 25.484], [7.766, 10.248, 25.499], [7.77, 4.995, 25.484], [2.518, 5.042, 23.528], [7.742, 3.886, 21.957], [9.153, 5.938, 16.263], [2.35, 10.202, 21.477], [7.766, 2.19, 25.54], [8.517, 10.449, 14.685], [7.766, 7.435, 25.543], [9.487, 3.652, 19.95], [6.017, 6.29, 25.114], [7.595, 8.001, 20.137], [4.266, 2.188, 25.542], [0.768, 8.882, 24.024], [0.593, 2.399, 20.21], [7.862, 2.48, 19.338], [2.519, 2.514, 23.727], [9.518, 7.767, 23.733], [7.768, 8.881, 24.023], [9.517, 10.294, 23.543], [6.223, 5.064, 21.234], [6.017, 7.767, 23.731], [2.517, 10.295, 23.54], [9.517, 6.289, 25.114], [9.516, 1.047, 25.123], [2.518, 6.29, 25.114], [1.016, 8.808, 21.826], [9.45, 5.007, 21.455], [0.768, 2.19, 25.539], [9.124, 10.106, 18.16], [6.017, 1.043, 25.121], [1.068, 1.156, 21.563], [0.96, 7.814, 19.877], [3.076, 3.1, 17.099], [3.934, 1.205, 20.667], [0.721, 3.825, 21.913], [4.594, 3.374, 19.068], [0.526, 6.125, 20.863], [9.517, 2.515, 23.729], [4.272, 10.246, 25.496], [7.108, 1.677, 12.792], [4.269, 4.994, 25.485], [3.897, 5.78, 16.458], [2.948, 6.643, 20.277], [6.826, 1.553, 20.696], [4.231, 8.068, 19.637], [9.519, 5.042, 23.527], [6.016, 2.515, 23.728], [7.766, 3.629, 24.01], [2.518, 7.768, 23.732], [4.34, 4.35, 21.753], [5.897, 10.053, 17.625], [2.518, 1.045, 25.122], [7.454, 9.194, 21.72], [0.768, 7.434, 25.543], [3.578, 2.044, 19.102], [5.475, 7.554, 15.733], [6.48, 10.392, 13.711], [4.426, 0.886, 18.054], [2.52, 9.215, 19.683], [2.882, 4.447, 16.051], [0.402, 1.593, 14.036], [6.85, 4.265, 19.52], [6.529, 5.839, 16.898], [7.51, 8.85, 18.154], [3.168, 10.141, 10.174], [8.306, 3.656, 17.458], [0.585, 7.114, 16.031], [8.009, 6.424, 21.365], [9.994, 8.255, 14.153], [2.298, 3.559, 19.949], [3.29, 3.965, 14.499], [9.573, 1.459, 15.041], [0.472, 7.555, 12.416], [4.24, 9.213, 21.839], [7.427, 8.115, 15.052], [2.659, 8.708, 12.533], [9.652, 8.932, 16.519], [8.071, 5.366, 17.476], [9.583, 1.192, 19.373], [9.595, 8.758, 19.629], [4.572, 7.257, 13.865], [4.732, 8.267, 17.704]]}, "structure_after_r2SCAN": {"cell_angstrom": [10.5, 10.5, 31.0], "elements": "O Si Si O Si Si O O O O O O O O Si Si O Si O O Si O Si O O O O O O O O O Si Si Si Si O Si O O O O O O O O O Si Si Si O O Si O Si Si Si O O Si O Si O O O O O O O O Si O O O O Hf O Hf Hf O O Hf O O Hf O O O O O O O O O Hf O O O O Hf Hf O Hf Hf Hf O O Hf O Hf O O Hf Hf Hf O Hf O Hf Hf O Hf O O O O O O O O O O O O Hf O O Hf O O Hf Hf O O Tc Yb Yb O O Tc O O O O O O Yb O O O O Tc Yb O O O O Tc O O O O", "tags": "0011110101001001111010101000011110000011100111111000010001011110000010012121122121112112222211121212122112222122222112121111111221211112222112121111111111111111111111111111", "positions_angstrom": [[3.792, 8.636, 7.843], [7.759, 6.128, 6.11], [9.905, 1.211, 9.686], [5.681, 10.187, 15.622], [0.112, 8.664, 9.166], [8.982, 9.116, 14.946], [2.529, 9.743, 5.914], [3.665, 5.085, 9.998], [0.84, 8.974, 7.717], [9.557, 7.447, 8.984], [9.82, 1.981, 8.246], [0.315, 0.647, 6.226], [0.931, 8.292, 10.49], [5.934, 2.507, 5.82], [5.158, 8.145, 8.584], [5.973, 9.44, 11.084], [6.262, 0.127, 10.083], [3.226, 0.994, 9.194], [8.503, 3.127, 14.865], [5.305, 6.587, 8.202], [1.986, 2.195, 11.371], [7.894, 6.068, 7.721], [2.426, 4.991, 11.098], [7.062, 10.428, 5.774], [6.506, 2.71, 10.274], [6.581, 5.103, 5.662], [7.075, 1.338, 7.972], [5.059, 8.904, 5.537], [7.426, 7.683, 5.701], [0.814, 4.99, 10.676], [2.006, 7.218, 14.349], [5.255, 8.277, 10.201], [9.727, 4.848, 11.334], [0.003, 4.905, 6.249], [1.467, 10.311, 6.999], [2.9, 5.617, 6.043], [6.392, 8.9, 7.842], [5.436, 4.038, 6.127], [4.824, 10.122, 12.175], [2.678, 6.294, 12.099], [8.585, 1.362, 10.564], [0.161, 3.307, 6.096], [8.515, 2.015, 5.923], [9.777, 5.952, 12.472], [10.136, 1.484, 16.36], [0.558, 1.835, 10.696], [2.983, 2.28, 10.112], [7.723, 2.43, 11.404], [6.116, 1.481, 9.24], [7.073, 1.446, 6.353], [10.377, 5.223, 7.848], [4.625, 1.343, 8.551], [3.629, 8.592, 6.207], [8.783, 5.133, 10.041], [6.535, 8.962, 6.203], [9.963, 1.967, 6.626], [4.356, 5.309, 8.467], [2.342, 3.631, 12.036], [9.2, 5.596, 5.528], [3.221, 10.13, 11.803], [2.443, 0.949, 12.351], [3.196, 7.372, 13.268], [9.968, 10.131, 9.457], [1.372, 5.433, 5.575], [4.016, 4.548, 5.456], [2.956, 5.472, 7.668], [5.168, 4.098, 7.742], [2.117, 0.875, 8.072], [8.878, 3.536, 11.857], [3.246, 7.139, 5.635], [9.157, 5.873, 8.701], [7.12, 9.14, 12.124], [4.442, 7.951, 25.384], [1.261, 7.895, 17.896], [0.945, 10.765, 25.339], [6.132, 0.514, 21.334], [5.987, 7.365, 20.142], [0.944, 4.145, 23.849], [4.445, 9.397, 23.862], [8.724, 6.739, 18.684], [6.196, 5.56, 23.368], [2.612, 5.473, 21.181], [2.074, 1.983, 18.625], [5.859, 10.064, 19.61], [4.444, 4.144, 23.851], [1.33, 5.314, 16.27], [7.616, 1.327, 17.768], [6.196, 10.81, 23.378], [0.943, 5.511, 25.324], [7.942, 10.764, 25.338], [7.946, 5.512, 25.324], [2.694, 5.559, 23.368], [7.915, 4.381, 21.8], [9.252, 6.336, 16.149], [2.52, 10.696, 21.338], [7.942, 2.707, 25.38], [8.724, 10.724, 14.388], [7.942, 7.952, 25.383], [9.664, 4.101, 19.802], [6.193, 6.807, 24.954], [7.796, 8.454, 20.022], [4.442, 2.705, 25.382], [0.944, 9.398, 23.864], [0.775, 2.872, 20.005], [8.067, 2.93, 19.158], [2.695, 3.03, 23.567], [9.694, 8.284, 23.572], [7.944, 9.398, 23.863], [9.693, 10.811, 23.382], [6.409, 5.532, 21.062], [6.193, 8.284, 23.571], [2.693, 10.811, 23.38], [9.693, 6.805, 24.954], [9.692, 1.563, 24.963], [2.694, 6.806, 24.954], [1.185, 9.316, 21.693], [9.641, 5.457, 21.311], [0.944, 2.707, 25.379], [9.262, 10.527, 18.005], [6.193, 1.559, 24.961], [1.242, 1.642, 21.356], [1.131, 8.297, 19.785], [3.365, 3.532, 16.912], [4.09, 1.72, 20.539], [0.908, 4.3, 21.745], [4.798, 3.864, 18.982], [0.692, 6.589, 20.716], [9.693, 3.032, 23.569], [4.448, 10.763, 25.336], [7.1, 1.8, 12.744], [4.445, 5.51, 25.324], [3.992, 6.258, 16.458], [3.104, 7.143, 20.204], [7.015, 2.028, 20.518], [4.402, 8.558, 19.606], [9.695, 5.559, 23.367], [6.192, 3.031, 23.568], [7.942, 4.146, 23.85], [2.694, 8.285, 23.572], [4.518, 4.851, 21.59], [6.037, 10.48, 17.539], [2.694, 1.562, 24.962], [7.618, 9.675, 21.571], [0.944, 7.951, 25.383], [3.764, 2.542, 18.982], [5.553, 7.9, 15.726], [6.556, 10.489, 13.633], [4.622, 1.416, 17.937], [2.686, 9.694, 19.571], [3.004, 4.925, 15.996], [0.336, 2.24, 13.807], [7.076, 4.753, 19.327], [6.656, 6.236, 16.781], [7.648, 9.282, 18.056], [3.169, 10.192, 10.186], [8.475, 4.054, 17.303], [0.685, 7.464, 15.995], [8.211, 6.881, 21.191], [10.129, 8.429, 14.088], [2.487, 4.046, 19.77], [3.319, 4.549, 14.401], [9.55, 1.847, 14.79], [0.55, 7.556, 12.369], [4.421, 9.716, 21.689], [7.508, 8.529, 14.926], [2.678, 8.788, 12.527], [9.742, 9.328, 16.382], [8.188, 5.763, 17.376], [9.788, 1.663, 19.132], [9.751, 9.23, 19.499], [4.65, 7.492, 13.872], [4.895, 8.696, 17.674]]}, "run_times": ["melt and quench of 2 cells with the learned potential PET-MAD, 64 runs (172 atoms): 3,918 to 6,129 s each on 4 vCPUs (AMD EPYC).", "r²SCAN relaxation in VASP, 125 runs (172 atoms): 1,512 to 23,569 s each on 16 vCPUs (AMD EPYC, Intel Xeon).", "HSE06 single point in VASP, 4 runs (172 atoms): 1,584 to 2,868 s each on 16 vCPUs (AMD EPYC).", "r²SCAN relaxation in VASP, with no result as it passed its time limit, 2 runs: 24,004 s each on 16 vCPUs (AMD EPYC)."]}